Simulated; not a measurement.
{"formula": "LaFe12", "space_group": "I4/mmm", "property": "plasma frequency and Fermi velocity", "method": {"name": "r²SCAN", "program": "The DFT code and BoltzTraP2 26.3.1", "known_error": "In our tests on 28 metals, its plasma frequencies missed the measured ones by 13% in the median and were mostly too high, most of all in the magnets Fe and FeSn, at 1.7 and 2.6 times the measured."}, "notes": ["BoltzTraP2 interpolated the bands from 780 irreducible k-points. The sums over the Fermi surface are at 300 K, without spin–orbit coupling. The plasma frequency is Drude's, unscreened. All electrons are taken to have one mean free path λ, which isn't calculated. Correlations that make electrons heavier are left out.", "These are the figures of the magnetic order that is given, and can change much with that order.", "The remaining notes are on the crystal's structure and ground state.", "r²SCAN puts the magnetic metals Cr, Fe and Co too low in energy beside many of their compounds, so one that has been made can seem unstable, most of all where that element is among its competing phases.", "r²SCAN can give a metal moments that are too large, or that the real one lacks, and can choose the wrong order."], "structure": {"cell": {"a": 8.645, "c": 4.757}, "sites": [["La", "2a", 0, 0, 0], ["Fe", "8f", 0.25, 0.25, 0.25], ["Fe", "8i", 0.3598, 0, 0], ["Fe", "8j", 0.2619, 0.5, 0]], "relaxed_in": "r²SCAN", "starting_structure": "a guess, made by putting other elements into another crystal's structure, and relaxing or resizing it with learned potentials"}, "values": {"plasma_frequency_eV": 3.67, "rms_fermi_velocity_1e5_m_per_s": 3.22, "resistivity_times_mean_free_path_1e-16_ohm_m2": 15.0, "lowest_plasma_frequency_eV": 3.38, "highest_plasma_frequency_eV": 4.18, "resistivity_times_mean_free_path_along_best_axis_1e-16_ohm_m2": 11.3, "resistivity_times_mean_free_path_along_worst_axis_1e-16_ohm_m2": 17.9, "spin_polarisation_of_current_percent": 50}, "ground_state": {"method": "r²SCAN", "program": "dft", "energy_above_hull_meV_per_atom": 84, "magnetic_order": "ferromagnetic"}, "notes_on_the_results": {"notes": ["The plasma frequency is 3.38 eV in the ab plane and 4.18 along c, with a root mean square of 3.67.", "The resistivity times λ is 17.9 × 10⁻¹⁶ Ω m² in the ab plane and 11.3 along c, with a harmonic mean of 15.0.", "The mean plasma frequency is 3.17 eV for the majority spin and 1.84 eV for the minority spin, which add in squares. In these sums the two spins have 0.15 and 0.53 states per eV and atom, with root-mean-square velocities of 5.88 and 1.83 × 10⁵ m/s. With one relaxation time, the current's spin polarisation is 50%, in favour of the majority spin."]}, "run_times": {"this_property": ["r²SCAN single point with band energies, 13 runs (13 atoms, 648 k-points, spin-polarised): from 21 s (bands at 60 k-points) to 71 s (bands at 160 k-points) on 16 vCPUs, summing to 9.1 min.", "BoltzTraP2, band interpolation and Boltzmann transport, 4 runs (13 atoms, 16 bands): from 10 s (60 irreducible k-points) to 13 s (351 irreducible k-points) on 4 vCPUs (AMD EPYC), summing to 47 s.", "Together these used 2.5 vCPU-hours."]}}